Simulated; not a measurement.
{"property": "migration barrier, by several methods", "host": "WSe2", "host_structure": "bulk 2H", "defect": "interstitial Ag", "charge": 1, "unpaired_electrons": 0, "definition": "The highest point of the lowest path that was found on which the guest can travel without end in at least one direction, counted from the defect's lowest form (a form is a relaxed local minimum), at a fixed charge and spin. As for diffusion in equilibrium, the path needn't pass through that form, though a guest that starts there has to get out of it first. The guest may take a host atom's site while that atom stays beside it (within 3.3 Å for the lowest form, unless the path has a lower one, and about 4.7 Å on the way, or 0.3 Å more in the larger cell). It leaves out the energy to form the defect, and any trapping at others. That path is r²SCAN's, for travel within the (0 0 1) plane. A rough first look in r²SCAN tried the charges +2, +1 and 0, and set aside +2, for which it had no lowest form that held its carriers. This one was taken as the lowest of the rest over part of the gap. It needn't be the stable one at a given Fermi level.", "in_every_method": "The structures are r²SCAN's, in fixed supercells on the host's measured lattice (Schutte et al., 1987, doi:10.1016/0022-4596(87)90057-0), and the other methods' values are at those. A method shares the doubts of those that it builds on. There is no zero-point, thermal or spin–orbit term, and the two functionals have no added dispersion term. The values are for supercells with no spin polarisation, and a state with opposite moments on two parts of the defect can be lower. A charged cell has a uniform background, and no correction, which would nearly cancel in a barrier.", "check_against_measurements": "Only the two functionals were set against measurements of anything like this defect. The search can miss a lower form or path, which no later method would mend, and a measured barrier can include trapping or be along a harder direction.", "methods": [{"method": "r²SCAN", "program": "dft", "how": "Plane-wave PAW DFT, on the host's measured lattice (Schutte et al., 1987, doi:10.1016/0022-4596(87)90057-0), with the supercell fixed and all atoms free, but for one far atom in each layer, whose two coordinates along the layer were fixed to keep the layers in register. Forms were relaxed from many starts and joined by climbing-image elastic bands, in r²SCAN at 420 eV, in 72 sites with one mean-value k-point. The search then went on from its low forms and hops in 192 sites with one mean-value k-point. In all it took 85 relaxations and 41 bands in r²SCAN. r²SCAN's barrier is from single points on the deciding structures, at 520 eV with 2×2×2 k-points. Those runs were made earlier, and aren't among the times below.", "known_error": "It missed 10 loosely measured barriers of interstitials, most in nitrides, by 0.43 eV on average (at worst 1.15 too low).", "barrier_eV": 0.6}, {"method": "HSE06", "program": "dft", "how": "r²SCAN's value, plus the change from r²SCAN to HSE06 in self-consistent single points, in 72 sites at 520 eV with one mean-value k-point.", "known_error": "With its own structures it did about as well as r²SCAN on those.", "barrier_eV": 0.52}, {"method": "RPA+ on r²SCAN's orbitals", "program": "dft", "how": "r²SCAN's value, plus the change from r²SCAN to exact exchange with random-phase correlation and a local short-range correction, evaluated once on r²SCAN's orbitals. That is for the whole cell of 72 sites at 500 eV, without the cores' correlation, at the one k-point (½, ½, 0).", "known_error": "It wasn't checked on this sort of defect, and was no nearer than r²SCAN to other guests' measured barriers. Another k-point moved its change by up to 0.24 eV in a test with a small gap, and by 0.03 or less in four others.", "barrier_eV": 0.57, "each_run_with_its_scf": ["64.8 minutes on 32 vCPUs, with 40 GiB", "65.8 minutes on 32 vCPUs, with 40 GiB"]}, {"method": "RPA+ on HSE06's orbitals", "program": "dft", "how": "HSE06's value, plus the change from HSE06 to exact exchange with random-phase correlation and a local short-range correction, evaluated once on HSE06's orbitals. That is for the whole cell of 72 sites at 500 eV, without the cores' correlation, at the one k-point (½, ½, 0).", "known_error": "It wasn't checked on this sort of defect, and was no nearer than r²SCAN to other guests' measured barriers. Other k-points moved its change by up to 0.05 eV in five hops in Si and Ge.", "barrier_eV": 0.57, "each_run_with_its_scf": ["110.3 minutes on 60 vCPUs, with 51 GiB", "86.5 minutes on 60 vCPUs, with 51 GiB"]}, {"method": "CCSD(T) embedded in RPA+", "program": "dft", "how": "The value in RPA+ on HSE06's orbitals, plus the change when coupled cluster with singles, doubles and perturbative triples replaces it for a region around the defect, in the same cell and at the same k-point. It keeps about 8 to 11 virtual natural orbitals for each occupied one, with an MP2 correction for more. The rest of the crystal stays in RPA+.", "known_error": "It wasn't checked on this sort of defect, and was no nearer than r²SCAN to other guests' measured barriers. A larger region or more virtual orbitals moved it by up to 0.03 eV in five simple closed-shell hops.", "why_null": "It wasn't run, since a region of whole shells, with all the nearest neighbours of the atoms that change, would have over about 48 occupied orbitals, the limit that was set for these machines' memory.", "barrier_eV": null}], "structures": {"about": "r²SCAN's places in the smaller cell, in Å, of the atoms near the change, at the minimum and then at the saddle, where like atoms are paired by nearness. The saddle needn't lie beside the minimum, so the arrows needn't show a single hop, and an atom's periodic image may be nearer to the guest than the place that is shown.", "unit_cell_ang": [[3.282, 0.0, 0.0], [-1.641, 2.842, 0.0], [0.0, 0.0, 12.96]], "supercell_ang": [[0.0, 11.369, 0.0], [-9.846, 5.685, 0.0], [0.0, 0.0, 12.96]], "atoms": ["Ag 0.00 0.00 0.00 → -0.99 0.58 -0.22", "Se -1.69 0.98 1.71 → -1.70 0.99 1.95", "Se 0.00 1.95 -1.71 → 0.18 2.00 -1.77", "Se -1.69 -0.97 -1.71 → -1.65 -1.15 -1.77", "Se 0.00 -1.94 1.71 → -0.03 -1.86 1.65", "Se 1.69 -0.97 -1.71 → 1.65 -0.96 -1.67", "Se 1.69 0.98 1.71 → 1.60 0.97 1.65", "Se -3.27 1.89 -1.63 → -3.26 1.88 -1.65", "W -1.65 0.96 -3.34 → -1.60 0.92 -3.32"]}, "run_times": ["r²SCAN single point, in the DFT code, 2 runs (73 atoms): 19 to 21 s each on 16 vCPUs (AMD EPYC).", "HSE06 single point, in the DFT code, 2 runs (73 atoms): 100 to 125 s each on 16 vCPUs (AMD EPYC).", "RPA+ single point on r²SCAN's orbitals, in the DFT code, 2 runs (73 atoms): 3,887 to 3,949 s each on 32 vCPUs (AMD EPYC).", "RPA+ single point on HSE06's orbitals, in the DFT code, 2 runs (73 atoms): 5,189 to 6,620 s each on 60 vCPUs (Intel Xeon)."]}